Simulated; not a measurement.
{"formula": "BiTiNbO6", "space_group": "P1", "property": "lattice thermal conductivity", "of": {"temperature_K": 600}, "method": {"name": "the phonons' Boltzmann equation with three-phonon, four-phonon and isotope scattering, and wave-like tunnelling between branches, on forces from r²SCAN", "program": "The DFT code, phono3py 4.13 and FourPhonon 1.3, with our own scripts for the force constants", "known_error": "In our tests near 300 K, some in PBEsol, crystals that were too anharmonic for this method or had imaginary modes came out at 0.3 to 4 times the measured value."}, "notes": ["The crystal is taken as perfectly ordered, and any mixing of its elements on one kind of site, as in a solid solution, would usually lower the conductivity, and greatly if their masses differ widely.", "An element's sites are numbered in the order in which the structure lists them.", "Wavevectors q are in the reciprocal axes of the conventional cell.", "The vibrations are calculated without spin–orbit coupling, which can shift them with such heavy atoms.", "The remaining notes are on the crystal's structure and ground state.", "With spin–orbit coupling a gap in r²SCAN is usually too narrow, so it needn't be nearer the real one than the gap without."], "caution": "Some of these results are doubtful; see the notes after them.", "values": {"conductivity_W_per_m_K": null}, "structure": {"cell": {"a": 5.286, "b": 6.944, "c": 7.569, "alpha": 67.96, "beta": 69.97, "gamma": 81.75}, "sites": [["Bi", "1a", 0, 0, 0], ["Bi", "1a", 0.4645, 0.9902, 0.5027], ["Ti", "1a", 0.0103, 0.3565, 0.2367], ["Ti", "1a", 0.5243, 0.3655, 0.7208], ["Nb", "1a", 0.4336, 0.5996, 0.2819], ["Nb", "1a", 0.9295, 0.5887, 0.7968], ["O", "1a", 0.0111, 0.849, 0.7804], ["O", "1a", 0.1565, 0.6586, 0.1667], ["O", "1a", 0.1975, 0.3765, 0.9472], ["O", "1a", 0.2458, 0.5778, 0.5661], ["O", "1a", 0.2853, 0.2934, 0.3489], ["O", "1a", 0.4188, 0.1124, 0.739], ["O", "1a", 0.5664, 0.8641, 0.188], ["O", "1a", 0.6477, 0.6586, 0.6898], ["O", "1a", 0.7082, 0.4281, 0.4384], ["O", "1a", 0.7355, 0.5167, 0.0835], ["O", "1a", 0.7966, 0.2865, 0.8293], ["O", "1a", 0.8782, 0.0978, 0.3176]], "relaxed_in": "r²SCAN", "starting_structure": "a calculated one from the Materials Project"}, "ground_state": {"method": "r²SCAN", "program": "dft", "energy_above_hull_meV_per_atom": 10, "magnetic_order": "none"}, "notes_on_the_results": {"notes": ["The conductivity isn't settled, since at 600 K the calculated widths of its phonons are on average 8.2% of their frequencies, and we trust this perturbation theory only up to 8%. The fitted force constants give no imaginary phonon.", "The solution itself came to 1.70 W/(m K), as a mean over directions. That and the figures below may be far off, and count as no values. In our tests, crystals that were too anharmonic mostly came out at 0.4 to 0.9 times their measured conductivities, but CuI at 4 times. The force constants were fitted to the forces in 296 randomly displaced supercells, with Born charges found by perturbation theory with r²SCAN.", "By direction, the solution came to 1.57 W/(m K) along a, 1.45 along b and 1.94 along c, and its principal values are 1.30, 1.55 and 2.25. The lowest lies 29° from the normal to a and c.", "The heat capacity is 2.86 MJ/(m³ K). In displacements as large as classical thermal motion's, the cubic forces are 21% of the harmonic ones. The strongest bonds set that figure, which says little of a loosely held atom. Over all the modes, most of which carry little heat, the phonons' widths are on average 8.2% of their frequencies. Four-phonon collisions make 19% of the scattering of those that carry the heat.", "Half of the heat is carried by phonons below 43 cm⁻¹, and nine tenths below 360, in a spectrum that reaches 852. Half is carried by free paths of over 12 nm, in modes that hold 0.35% of the heat capacity. Half is carried by phonons that are faster than 2.5 km/s, and half by those that live longer than 4.1 ps. These medians follow whichever modes still carry the heat, so more scattering can raise them.", "By frequency, in steps of 100 cm⁻¹ from zero, the shares of the heat are 71, 10, 6, 4, 2 and 2%, with 5% above 600. By branch, counted from the lowest at each wavevector, the first 6 carry 32, 22, 14, 1, 1 and 2%, and the other 48 together 29%.", "These are the 8 modes with the largest shares of the heat on this mesh of 441 wavevectors, each with its number of equivalent wavevectors, its frequency, speed and lifetime, and their joint share: branch 1 at q = (1/9, 0, 1/7), ×2, 20 cm⁻¹, 2.6 km/s, 36 ps, 4.2%; branch 2 at q = (1/9, 0, 0), ×2, 25 cm⁻¹, 3.1 km/s, 15 ps, 2.6%; branch 3 at q = (1/9, 0, 0), ×2, 40 cm⁻¹, 4.8 km/s, 6.2 ps, 2.6%; branch 1 at q = (0, 0, 1/7), ×2, 21 cm⁻¹, 2.9 km/s, 19 ps, 2.6%; branch 3 at q = (1/9, 0, 1/7), ×2, 43 cm⁻¹, 4.3 km/s, 7.6 ps, 2.5%; branch 1 at q = (0, 1/7, 1/7), ×2, 23 cm⁻¹, 3.0 km/s, 16 ps, 2.5%; branch 1 at q = (1/9, 0, 0), ×2, 22 cm⁻¹, 3.4 km/s, 9.4 ps, 2.0%; branch 2 at q = (0, 1/7, 0), ×2, 25 cm⁻¹, 3.4 km/s, 9.5 ps, 2.0%. The modes nearest Γ also stand for the longer waves that the mesh misses, so their shares, and those of the lowest frequencies, depend on the mesh. The four-phonon rates are sampled at random, so the lifetime and share of a mode that is scattered mostly that way can be far off.", "It would be 12% higher without four-phonon scattering, the same with one isotope of each element, and the same by relaxation times, which treat every collision as resisting the flow. Tunnelling between modes gives 54% of it, or 0.91 W/(m K), which is left out of the shares of the heat above. Our own correction for the longest sound waves, which phono3py's mesh samples poorly, gives 8% of the conductivity. In grains of 100 nm, whose walls scatter every phonon, it is 1.57 W/(m K), or 92% as much. That includes 0.91 W/(m K) of tunnelling, which was calculated again with the walls' scattering added to the modes' widths. Of the heat in those grains, tunnelling aside, half is carried below 48 cm⁻¹ and nine tenths below 415, and the lowest three branches carry 61%. With tunnelling, the conductivity within such a grain is 1.45 W/(m K) along a, 1.34 along b and 1.77 along c. Tunnelling isn't calculated again for the mean values without four-phonon scattering and with one isotope of each element, but is held at 0.91 W/(m K).", "By the fitted force constants, the lowest optical mode at Γ is 68 cm⁻¹, with 80% of its kinetic energy on Bi (51% on Bi1 and 29% on Bi2); and the lowest mode of the waves that double the cell, at q = (1/2, 0, 1/2), is 48 cm⁻¹, with 88% of its kinetic energy on Bi (48% on Bi1 and 39% on Bi2). A mode can be low because its atoms are heavy, so these shares needn't show which atom is held most loosely.", "At 600 K its phonons are strongly damped. Heat then also shifts their frequencies, which is left out, and can change the value by a third or more.", "A separate calculation of its harmonic spectrum, by frozen waves, found no imaginary mode at its own wavevectors.", "The remaining notes are on the crystal's structure and ground state.", "Without spin–orbit coupling, a wide gap in r²SCAN of an oxide of Bi is typically within about 10% of the measured edge of absorption."]}, "run_times": {"this_property": ["Drawing of randomly displaced supercells: 8 s on 4 vCPUs (Intel Xeon).", "r²SCAN single point, 247 runs: from 9 s (54 atoms, 4 k-points) to 2.3 min (72 atoms, 2×2×2 k-mesh) on 4 vCPUs, summing to 2.3 h.", "r²SCAN single point, 52 runs: from 4 s (72 atoms, 4 k-points) to 56 s (90 atoms, 6 k-points) on 16 vCPUs, summing to 16 min.", "r²SCAN single point (90 atoms, 6 k-points): 3 s on one H100 GPU.", "r²SCAN DFPT permittivity and Born charges with their ground state (18 atoms, 72 k-points, further k-points of its own for the field's response): 4 s on one H100 GPU.", "phono3py and FourPhonon, phonon Boltzmann transport with three-phonon scattering and randomly sampled four-phonon processes, after a fit of force constants to given forces (18 atoms, 441 three-phonon q-points): 34 min on 32 vCPUs (Intel Xeon).", "Together these used 31 vCPU-hours and 8 s of an H100."]}}